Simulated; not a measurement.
{"formula": "BaCa(CO3)2", "space_group": "P2_1/m", "property": "point defect", "of": {"defect": "Li on Ca's site"}, "method": {"name": "r²SCAN supercell at one k-point, searched from several starting structures in PBEsol, corrected for its size, and set against HSE06's band edges", "program": "VASP 6.6.1, with our DFT code for the band edges and the permittivity, and pydefect 0.10.1 for the correction", "known_error": "Twenty-four acceptors' levels were 0.26 eV from measured ones on average, and mostly too deep, and localised holes were up to 0.8 eV too deep; formation energies were 0.5 eV off for Schottky and Frenkel pairs, nearly all in halides, and a like calculation of neutral oxygen vacancies was 0.8 eV off."}, "notes": ["Charges from +1 to −1 were calculated, in a supercell of 80 atoms whose images lie 10.3 Å apart. There, at one mean-value k-point, away from Γ, VASP relaxed six defect structures with PBEsol, and then, with r²SCAN, the best at each charge that the defect held. A relaxation stops, often at its first step in the second functional, once it is predicted to gain under 4 meV more in the first or 8 meV in the second, and that gain is counted. One that runs out of steps may have up to 50 meV left. The size correction (after Kumagai and Oba) uses a static permittivity of 7.4 to 9.6 by axis.", "The remaining notes are on the crystal's structure and ground state.", "The gap in r²SCAN is typically 20 to 30% too narrow, by our tests."], "caution": "Some of these results are doubtful; see the notes after them.", "structure": {"cell": {"a": 6.541, "b": 5.249, "c": 8.094, "beta": 106.21}, "sites": [["Ba", "2e", 0.2102, 0.25, 0.3518], ["Ca", "2e", 0.3038, 0.25, 0.8767], ["C", "2e", 0.7478, 0.25, 0.399], ["C", "2e", 0.7531, 0.25, 0.8854], ["O", "2e", 0.64, 0.25, 0.5085], ["O", "2e", 0.9374, 0.25, 0.8638], ["O", "4f", 0.1923, 0.5382, 0.6538], ["O", "4f", 0.3475, 0.5394, 0.1064]], "relaxed_in": "r²SCAN", "starting_structure": "a measured one from the Crystallography Open Database"}, "values": {"host_band_gap_eV": 6.72, "stable_charges": [0, -1], "further_charges_may_be_stable": true, "transition_levels": [{"charges": "0/-1", "above_valence_band_eV": 1.63, "below_conduction_band_eV": 5.1, "kind": "hole localised at the defect"}], "formation_energy_with_fermi_level_at_valence_band_top_eV": {"0": 1.09, "-1": 2.72}, "formation_energy_with_fermi_level_in_mid_gap_eV": -0.64, "growth_for_these_energies": {"favours_the_defect": "most", "chemical_potentials_from_elements_at_0_K_eV": {"Li": -3.47, "Ca": -7.0}, "in_equilibrium_with": ["O₂ gas at 1000 K and 1 bar", "solid BaCO₃ from the Materials Project", "solid CO₂ from the Materials Project", "solid Li₂CO₃ from the Materials Project"]}, "unpaired_electrons": {"0": 1, "-1": 0}, "capture_of_a_carrier": {"charge_before": 0, "captures": "electron", "zero_phonon_line_eV": 5.1, "relaxation_energy_eV": 1.1, "mean_phonon_energy_meV": 73, "huang_rhys_factor": null, "classical_barrier_to_nonradiative_capture_eV": 3.63, "emission_peak_if_radiative_eV": 4.0, "emission_width_at_300_K_eV": 0.71}}, "ground_state": {"method": "r²SCAN", "program": "our DFT code", "energy_above_hull_meV_per_atom": 0, "magnetic_order": "none"}, "notes_on_the_results": {"notes": ["Aligned by the mean electrostatic potential, HSE06's valence-band top lies 0.87 eV below r²SCAN's, and its conduction-band bottom 0.47 eV above r²SCAN's, whose gap is 5.38 eV with the supercell's settings. Unless it is said below, a deep level stays put while those edges move, so its depth changes by that edge's shift.", "At the level (0/−1) the hole is localised on and around one O (one with 2 Ba, 1 C and 1 Ca neighbours). Its energy is taken from the orbital that it empties, in the distorted cell with that orbital filled, since r²SCAN would spread it out, and moves with the valence-band top from r²SCAN to HSE06. It isn't known whether the defect can turn positive, since no starting structure put a second hole into the first one's distortion.", "At a charge of −1, it has 5 O at 2.01 to 2.41 Å, where Ca had 7 O at 2.31 to 2.50 Å (of which 2 O are now 2.95 to 2.99 Å away), and lies 0.4 Å off the site. At a charge of 0 the defect has the localised hole. 40% of its orbital is on one O, with 57% in all on two more O nearby. The first O's bond to C, of 1.29 Å, shortens by 0.02 Å, its bond to Ca, of 2.30 Å, lengthens by 0.13 Å, and its 2 bonds to Ba, of 3.05 Å, lengthen by 0.37 Å. The O moves 0.40 Å relative to those neighbours.", "At a charge of 0 the defect can capture an electron from the conduction-band bottom, which frees 5.10 eV. The atoms then move, by 4.1 amu^½ Å in mass-weighted distance, and give 1.10 eV to phonons, so the emission peaks at 4.00 eV. Of that relaxation, 0.41 eV is the correction for the cell's size, mostly for the ions' polarisation beyond it. The motion and its forces are only those within the cell. By the forces that set off that motion, the phonons' mean energy is 73 meV, and so the Huang–Rhys factor is 15. That makes the band 0.67 eV wide at half its height in the cold, and 0.71 eV at 300 K. The two states' parabolas cross 3.6 eV up, which is the classical barrier to capture without light. Any error in HSE06's gap passes into these energies. Stiff modes rule the phonons' mean energy, and far softer ones the atoms' motion, so that Huang–Rhys factor can't be trusted. The electron is taken from its band's edge, though by this method it first traps itself in this crystal, by 1.86 eV, which would lower the zero-phonon line by as much. In our tests in GaN, this method's emission peaks were 0.15 to 0.9 eV too low.", "By this method a hole also traps itself in the perfect crystal, by 0.83 eV, so no more than the rest of its depth binds it to the defect.", "O₂ is taken as no richer than at 1000 K and 1 bar, and all else is at 0 K. With the Fermi level less than 4.00 eV below the conduction-band bottom its energy is below zero, so it would form until it had pushed the Fermi level back.", "Only the nearest neighbours are listed, so longer bonds may be left out. HSE06 often makes so wide a gap too narrow, by a few tenths of an eV or, in the widest, by over 2 eV, so levels may lie further from one edge or both than is given, and one just inside the true gap may be missed. The edges' error also passes into the formation energies of charged states, and of those with a shallow or localised carrier."]}, "run_times": {"this_property": ["Our DFT code, r²SCAN single point (20 atoms, 36 k-points): 9 s on 4 vCPUs (AMD EPYC).", "Our DFT code, HSE06 single point with band energies (20 atoms, 24 k-points, bands at 2 k-points): 53 s on 16 vCPUs (AMD EPYC).", "Our DFT code, r²SCAN single point with band energies (20 atoms, 72 k-points, bands at 4 k-points): 15 s on 4 vCPUs (AMD EPYC).", "Our DFT code, r²SCAN DFPT Γ-point phonons, permittivity and Born charges with their ground state (20 atoms, 36 k-points, further k-points of its own for the field's response): 36 s on 16 vCPUs (AMD EPYC).", "pydefect, finite-size charge corrections, 14 runs: 2 s each on 4 vCPUs, summing to 28 s.", "Its runs, timed or not, include those on the perfect crystal, and any on an element, but not those behind its hull of competing phases."]}}